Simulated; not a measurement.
{"material": "amorphous SiO₂/largely crystalline HfO₂ with an oxide layer of 75% Zr and 25% B", "family": "dipole layers between amorphous silica and largely crystalline hafnia", "design": {"dopant": "B", "codopant": "Zr", "share": 75}, "added_cations_1e14_per_cm2": {"B": 1.81, "Zr": 5.44}, "method": "Learned potentials made this structure. NEP89 quenched the two films, and PET-MAD relaxed them, and then, with every mass set to 25 u, melted the middle of the stack at 5000 K, held it at 3200 K for 4.5 ps, cooled it to 1400 K in 9 ps and then to 100 K, and relaxed it. r²SCAN at 500 eV (PAW, Γ point, dipole correction) then relaxed it for up to 12 steps, towards 0.12 eV/Å. Atoms tagged 0 stayed where the potentials put them, and those tagged 2 moved as one body. The undoped stacks' and crystalline oxides' values were calculated beforehand in the DFT code, with the same PAW files. A threshold shift is the vacuum step of a blank, which is the same stack with a layer of HfO₂, less this stack's.", "check_against_measurements": "This method missed its check: for six elements, differences between mean shifts were 0.32 V off, where 0.25 was allowed and predicting no change gives 0.44. That supports a large change's direction, and not its size. The other quantities are unchecked. No measured shift was compared for B. No measured shift was compared for Zr.", "limits": "There is no silicon channel, gate metal or fixed charge, and the layer was put at the interface by hand. The potentials have no explicit long-range electrostatics. PET-MAD's energies favour large dipoles more than r²SCAN's do, so it probably exaggerates differences between layers. The slab's free faces can set its gap. The melt's height is fixed by an assumed volume for each oxide, which the added thickness mostly repeats.", "note": "This is one small glass. Its step scatters from glass to glass by 0.6 to 1.2 V, depending on the layer, so only the mean of many is a prediction. A state's shares are as the DFT code divides it among the atoms, and another division would give other shares.", "zero_of_the_shifts": "The blank only adds HfO₂ to HfO₂, which should shift nothing, yet its vacuum step lies 0.26 ± 0.05 V from that of the stack with no layer, for an unknown cause. So the zero of these shifts is unsure by about that much, and those from the blank were mostly more negative than the measured ones. This layer's mean shift is negative from the blank and positive from the stack with no layer, so the calculation doesn't show which way it moves a threshold.", "threshold_shift_of_all_cells_V": {"mean": -0.106, "standard_error": 0.074, "cells": 128, "mean_from_the_stack_with_no_layer": 0.158}, "r2SCAN": {"vacuum_step_hafnia_less_silica_eV": -2.053, "slab_gap_eV": 3.915, "highest_filled_state_shares": {"Si": 0.02, "O": 0.96, "Hf": 0.01, "Zr": 0.0, "B": 0.01}, "lowest_empty_state_shares": {"Si": 0.0, "O": 0.41, "Hf": 0.53, "Zr": 0.06, "B": 0.0}, "threshold_shift_V": -0.089, "largest_force_left_eV_per_angstrom": 0.537, "dopants": {"B": {"effective_coordination_number": 2.91, "oxygen_bond_angstrom": 1.369, "share_of_its_oxygens_on_Si": 0.5, "share_of_its_oxygens_on_Hf": 0.33}, "Zr": {"effective_coordination_number": 5.12, "oxygen_bond_angstrom": 2.07, "share_of_its_oxygens_on_Si": 0.29, "share_of_its_oxygens_on_Hf": 0.54}}, "Si_O_Si_bridges": 42, "oxygens_on_one_Si": 12, "O_O_bonds": 0}, "structure_from_the_learned_potentials": {"cell_angstrom": [10.5, 10.5, 29.0], "elements": "Si Si O O O Si O Si Si O O Si O O Si O O O O O O Si O O Si Si Si Si O O O Si O O O O Si O Si O O O O O Si O O O Si O O Si O Si O O Si O O O Si O Si O O O O O Si O Si O Hf O Hf O O O O O O O O O Hf Hf Hf Hf O O O O O O O Hf Hf Hf O O O O O Hf Hf O O O O Hf O Hf O O O Hf O Hf Hf O Hf O O Hf O O O O Hf Hf Hf O Hf O O O O O Hf O Hf O O O Zr O B O Zr Zr O O B O Zr Zr O O O O O O O O O Zr O", "tags": "11010011101110000100101101000010011000100000001101111100010111110011101111111111112121212122211211222122222122221212212212121221212111212111122211111111111111111111111", "positions_angstrom": [[6.579, 4.715, 12.731], [5.755, 7.546, 9.526], [6.332, 1.3, 5.191], [2.504, 4.905, 12.585], [5.314, 8.679, 8.399], [4.929, 1.329, 6.045], [3.951, 1.717, 12.018], [7.145, 3.45, 10.237], [4.723, 1.019, 16.204], [9.841, 3.925, 6.918], [5.811, 2.484, 10.034], [8.936, 1.288, 11.646], [0.166, 4.247, 11.206], [1.359, 10.039, 5.438], [8.41, 9.022, 7.385], [3.289, 8.158, 5.618], [5.456, 6.79, 6.414], [6.693, 4.753, 11.103], [3.045, 9.826, 7.631], [9.927, 9.384, 6.956], [4.504, 6.634, 10.011], [8.284, 3.799, 7.38], [1.85, 2.445, 11.279], [1.081, 10.46, 14.86], [10.483, 0.13, 6.083], [10.15, 7.679, 12.547], [7.74, 1.018, 5.965], [6.879, 6.454, 7.109], [4.402, 2.863, 6.125], [0.426, 1.409, 6.953], [10.146, 1.404, 10.6], [3.821, 6.833, 6.397], [3.861, 0.31, 5.355], [6.167, 0.998, 12.245], [7.981, 9.841, 15.238], [8.003, 7.577, 6.78], [0.567, 2.962, 7.344], [3.082, 6.84, 7.875], [0.494, 2.78, 10.525], [7.867, 2.301, 6.952], [8.279, 9.181, 8.977], [9.19, 0.723, 5.212], [6.716, 6.516, 8.728], [3.444, 5.372, 5.771], [4.472, 10.071, 8.404], [1.948, 3.514, 6.77], [9.554, 1.673, 13.082], [4.555, 0.146, 9.963], [2.856, 9.693, 6.0], [5.996, 6.122, 13.284], [8.037, 2.57, 11.23], [3.426, 5.812, 9.09], [6.568, 8.306, 10.705], [5.924, 1.914, 13.594], [8.104, 3.951, 8.972], [0.556, 2.949, 8.962], [3.469, 4.04, 6.72], [9.41, 7.036, 13.886], [7.447, 10.14, 6.747], [3.164, 0.767, 16.681], [5.124, 1.315, 10.979], [4.173, 5.127, 18.056], [1.415, 5.303, 11.472], [0.254, 9.057, 13.107], [3.98, 4.497, 8.225], [5.157, 0.792, 7.578], [2.168, 5.469, 10.02], [8.268, 10.338, 11.374], [2.436, 1.678, 12.56], [7.414, 4.981, 6.684], [8.076, 8.947, 10.587], [9.065, 7.918, 11.355], [7.538, 6.367, 19.688], [0.762, 7.791, 18.197], [7.775, 1.179, 19.663], [5.782, 5.326, 19.961], [6.241, 7.073, 15.42], [5.616, 3.464, 13.181], [9.386, 7.652, 16.505], [5.785, 0.118, 19.564], [0.718, 2.504, 18.046], [9.429, 2.572, 20.088], [2.397, 9.587, 23.8], [9.448, 0.012, 19.888], [2.395, 2.902, 22.275], [2.379, 3.918, 18.322], [5.894, 8.151, 22.28], [9.452, 8.948, 18.368], [4.145, 6.748, 21.794], [9.38, 5.327, 19.78], [9.397, 9.583, 23.805], [7.645, 9.27, 21.988], [2.394, 1.526, 23.747], [9.707, 1.814, 15.855], [4.116, 8.146, 18.154], [4.147, 0.237, 23.372], [2.294, 9.063, 18.406], [1.386, 1.608, 15.933], [2.396, 6.777, 23.75], [0.646, 9.27, 21.985], [0.648, 6.749, 21.793], [7.553, 7.789, 18.236], [0.645, 4.02, 21.982], [5.895, 2.903, 22.275], [7.646, 0.236, 23.373], [2.393, 4.335, 23.801], [7.644, 6.75, 21.794], [2.394, 7.933, 20.116], [4.144, 1.499, 21.791], [7.646, 5.486, 23.373], [0.648, 1.498, 21.789], [9.396, 2.902, 22.274], [0.602, 5.173, 17.892], [5.897, 4.331, 23.804], [2.37, 5.387, 19.826], [4.145, 5.486, 23.376], [7.647, 1.498, 21.79], [5.99, 9.063, 18.298], [0.646, 5.486, 23.372], [9.396, 6.773, 23.748], [0.627, 1.235, 19.626], [4.146, 4.021, 21.987], [9.431, 7.85, 20.08], [9.396, 8.152, 22.279], [3.99, 2.666, 18.394], [4.149, 9.273, 21.983], [9.396, 1.522, 23.743], [8.023, 4.505, 13.415], [2.397, 8.153, 22.278], [4.14, 1.344, 19.793], [0.646, 0.237, 23.371], [5.845, 7.872, 20.117], [4.145, 6.53, 19.627], [2.174, 2.372, 14.034], [5.895, 9.58, 23.809], [5.771, 2.176, 16.792], [9.396, 4.333, 23.802], [2.277, 2.628, 20.158], [5.747, 3.832, 18.365], [5.989, 2.622, 20.061], [0.622, 6.422, 19.686], [5.897, 1.521, 23.742], [7.646, 4.021, 21.985], [5.893, 6.772, 23.75], [9.281, 3.289, 14.294], [7.849, 10.28, 17.989], [5.519, 6.215, 14.606], [2.322, 3.487, 16.299], [8.021, 7.942, 15.096], [9.339, 3.921, 18.208], [0.614, 10.3, 17.967], [7.296, 2.025, 14.501], [1.065, 10.067, 13.562], [4.808, 1.239, 14.585], [7.803, 1.092, 16.238], [0.032, 5.962, 15.831], [0.394, 4.491, 14.375], [7.471, 4.904, 18.196], [5.528, 10.17, 16.655], [2.543, 0.102, 19.654], [1.883, 6.286, 15.473], [9.162, 4.424, 16.229], [7.959, 2.333, 18.026], [1.885, 0.159, 12.631], [4.477, 5.458, 14.981], [2.652, 4.663, 14.56], [0.762, 6.71, 11.938]]}, "structure_after_r2SCAN": {"cell_angstrom": [10.5, 10.5, 29.0], "elements": "Si Si O O O Si O Si Si O O Si O O Si O O O O O O Si O O Si Si Si Si O O O Si O O O O Si O Si O O O O O Si O O O Si O O Si O Si O O Si O O O Si O Si O O O O O Si O Si O Hf O Hf O O O O O O O O O Hf Hf Hf Hf O O O O O O O Hf Hf Hf O O O O O Hf Hf O O O O Hf O Hf O O O Hf O Hf Hf O Hf O O Hf O O O O Hf Hf Hf O Hf O O O O O Hf O Hf O O O Zr O B O Zr Zr O O B O Zr Zr O O O O O O O O O Zr O", "tags": "11010011101110000100101101000010011000100000001101111100010111110011101111111111112121212122211211222122222122221212212212121221212111212111122211111111111111111111111", "positions_angstrom": [[6.742, 4.519, 12.843], [5.723, 7.522, 9.512], [6.332, 1.3, 5.191], [2.624, 4.596, 12.538], [5.314, 8.679, 8.399], [4.929, 1.329, 6.045], [3.949, 1.79, 11.939], [7.167, 3.422, 10.236], [4.768, 0.391, 15.916], [9.841, 3.925, 6.918], [5.788, 2.537, 9.98], [8.894, 1.087, 11.464], [0.366, 3.762, 11.338], [1.359, 10.039, 5.438], [8.41, 9.022, 7.385], [3.289, 8.158, 5.618], [5.456, 6.79, 6.414], [6.763, 4.679, 11.223], [3.045, 9.826, 7.631], [9.927, 9.384, 6.956], [4.475, 6.611, 10.009], [8.284, 3.799, 7.38], [1.797, 1.669, 10.988], [1.214, 9.862, 14.614], [10.483, 0.13, 6.083], [10.204, 7.383, 12.253], [7.74, 1.018, 5.965], [6.879, 6.454, 7.109], [4.402, 2.863, 6.125], [0.426, 1.409, 6.953], [9.932, 1.185, 10.246], [3.821, 6.833, 6.397], [3.861, 0.31, 5.355], [6.137, 0.902, 12.072], [7.992, 9.309, 14.688], [8.003, 7.577, 6.78], [0.567, 2.962, 7.344], [3.082, 6.84, 7.875], [0.505, 2.396, 10.42], [7.867, 2.301, 6.952], [8.279, 9.181, 8.977], [9.19, 0.723, 5.212], [6.716, 6.516, 8.728], [3.444, 5.372, 5.771], [4.472, 10.071, 8.404], [1.948, 3.514, 6.77], [9.704, 1.41, 12.81], [4.512, 0.154, 9.938], [2.856, 9.693, 6.0], [6.388, 5.94, 13.675], [8.006, 2.422, 11.175], [3.415, 5.782, 9.075], [6.563, 8.203, 10.718], [5.976, 1.704, 13.483], [8.104, 3.951, 8.972], [0.556, 2.949, 8.962], [3.469, 4.04, 6.72], [9.399, 6.744, 13.513], [7.447, 10.14, 6.747], [3.207, 0.202, 16.362], [5.095, 1.346, 10.881], [4.15, 4.338, 17.776], [1.514, 4.945, 11.427], [0.476, 8.712, 12.674], [3.98, 4.497, 8.225], [5.157, 0.792, 7.578], [2.22, 5.224, 9.981], [8.232, 10.125, 11.427], [2.493, 1.259, 12.37], [7.414, 4.981, 6.684], [8.08, 8.801, 10.533], [9.148, 7.708, 11.064], [7.484, 5.495, 19.394], [0.625, 6.868, 17.784], [7.677, 0.288, 19.27], [5.728, 4.457, 19.704], [6.16, 6.848, 15.799], [5.719, 3.312, 13.27], [9.267, 7.149, 16.121], [5.732, -0.786, 19.026], [0.781, 1.673, 17.707], [9.442, 1.73, 19.777], [2.357, 8.694, 23.465], [9.328, -0.828, 19.562], [2.355, 2.01, 21.94], [2.38, 3.107, 18.12], [5.855, 7.259, 21.945], [9.368, 8.143, 18.087], [4.106, 5.856, 21.459], [9.345, 4.48, 19.486], [9.357, 8.69, 23.47], [7.605, 8.378, 21.653], [2.355, 0.634, 23.412], [9.806, 1.294, 15.538], [4.038, 7.332, 17.794], [4.108, -0.655, 23.037], [2.204, 8.172, 18.046], [1.474, 1.054, 15.624], [2.356, 5.885, 23.415], [0.606, 8.378, 21.65], [0.608, 5.857, 21.458], [7.581, 6.948, 18.02], [0.605, 3.128, 21.647], [5.856, 2.011, 21.94], [7.607, -0.656, 23.038], [2.353, 3.443, 23.466], [7.604, 5.858, 21.459], [2.288, 7.083, 19.75], [4.104, 0.607, 21.456], [7.606, 4.594, 23.038], [0.608, 0.606, 21.454], [9.356, 2.01, 21.939], [0.635, 4.331, 17.681], [5.857, 3.439, 23.469], [2.357, 4.552, 19.594], [4.105, 4.594, 23.041], [7.607, 0.606, 21.455], [5.95, 8.13, 17.654], [0.606, 4.594, 23.038], [9.356, 5.881, 23.413], [0.575, 0.399, 19.295], [4.106, 3.128, 21.652], [9.456, 7.006, 19.799], [9.356, 7.26, 21.944], [3.98, 1.858, 18.18], [4.109, 8.38, 21.648], [9.356, 0.63, 23.408], [8.21, 4.192, 13.368], [2.357, 7.261, 21.943], [4.14, 0.403, 19.446], [0.607, -0.655, 23.036], [5.781, 6.997, 19.742], [4.125, 5.722, 19.308], [2.012, 1.934, 13.787], [5.855, 8.688, 23.474], [5.862, 1.434, 16.621], [9.356, 3.441, 23.467], [2.212, 1.745, 19.854], [5.687, 3.022, 18.125], [6.0, 1.708, 19.751], [0.58, 5.58, 19.397], [5.857, 0.628, 23.407], [7.606, 3.128, 21.65], [5.853, 5.88, 23.415], [9.482, 2.924, 14.122], [7.813, 9.431, 17.495], [5.573, 5.981, 14.881], [2.43, 2.912, 16.062], [7.943, 7.415, 14.657], [9.343, 3.106, 17.917], [0.544, 9.42, 17.726], [7.39, 1.649, 14.315], [1.327, 9.563, 13.299], [4.843, 0.93, 14.367], [7.951, 0.444, 15.848], [0.09, 5.514, 15.904], [0.521, 4.201, 14.33], [7.437, 4.005, 17.937], [5.467, 9.452, 16.18], [2.532, -0.774, 19.258], [1.954, 5.902, 15.516], [9.195, 3.929, 16.052], [8.128, 1.44, 17.7], [2.3, -0.333, 12.528], [4.504, 5.213, 14.962], [2.687, 4.318, 14.519], [0.773, 6.318, 11.76]]}, "run_times": ["melt and quench of 2 cells with the learned potential PET-MAD, 64 runs (167 atoms): 2,121 to 6,222 s each on 4 vCPUs (AMD EPYC, Intel Xeon).", "r²SCAN relaxation, 128 runs (167 atoms): 126 to 1,137 s each on 16 vCPUs (AMD EPYC, Intel Xeon).", "HSE06 single point, 4 runs (167 atoms): 639 to 1,405 s each on 16 vCPUs (AMD EPYC, Intel Xeon)."]}